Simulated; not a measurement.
{"formula": "ScCo4Au", "space_group": "F-43m", "property": "magnetic ground state among collinear orders", "method": {"name": "r²SCAN", "program": "dft", "known_error": "On metals of V to Ni other than oxides and halides in our tests, it told rightly whether a magnet has a net moment or is an antiferromagnet in 82 of 96, made strong magnets' net moments 14% too large on average, and gave moments to 13 of 22 that have no magnetic order. Its competing phases and elements may have used any of our builds. Put on one zero, their energies agreed within 0.13 meV per atom in nine of ten, but about one magnetic run in fifty ended in another state."}, "notes": ["The moments are spins alone, and a site's is that within a sphere whose radius is about 0.4 of its atom's shortest bond.", "The values with spin–orbit coupling rest on a further run, with no atom moved and the spins started along c. All the others leave it out.", "Moments that are too large can reverse the polarisation's sign, as they do in iron.", "r²SCAN puts the magnetic metals Cr, Fe and Co too low in energy beside many of their compounds, so one that has been made can seem unstable, most of all where that element is among its competing phases.", "In our tests r²SCAN made most magnetic metals' net moments too large, a few by over half. A weak moment can be several times too large, and even a large one may not be real."], "caution": "Some of these results are doubtful; see the notes after them.", "structure": {"cell": {"a": 6.836}, "sites": [["Sc", "4a", 0, 0, 0], ["Co", "16e", 0.6259, 0.6259, 0.6259], ["Au", "4c", 0.25, 0.25, 0.25]], "relaxed_in": "r²SCAN", "starting_structure": "a calculated one from the Alexandria database"}, "values": {"magnetic_order": "ferromagnetic", "kind_of_order_is_decided_in_this_method": true, "net_moment_μB_per_formula_unit": 6.36, "magnetisation_T": 0.93, "site_moments_μB": {"Sc": -0.39, "Co": 1.87}, "spin_polarisation_at_fermi_level_percent": -67, "with_spin_orbit": {"sizes_of_spin_moments_μB": {"Sc": 0.39, "Co": 1.86}, "net_spin_moment_μB_per_formula_unit": 6.29}, "without_it_on_the_same_k_points": {"sizes_of_spin_moments_μB": {"Sc": 0.4, "Co": 1.86}, "net_spin_moment_μB_per_formula_unit": 6.29}, "list_of_orders": [{"order": "parallel spins", "energy_meV_per_magnetic_atom": 0}, {"order": "spins opposed in none of the Co–Co pairs at 2.40 Å and half at 2.43 Å", "energy_meV_per_magnetic_atom": 102}, {"order": "spins opposed in none of the Co–Co pairs at 2.40 Å and 2/3 at 2.43 Å", "energy_meV_per_magnetic_atom": 117}, {"order": "spins opposed in half of the Co–Co pairs at 2.40 Å and none at 2.43 Å", "energy_meV_per_magnetic_atom": 154}]}, "ground_state": {"method": "r²SCAN", "program": "dft", "energy_above_hull_meV_per_atom": 104}, "notes_on_the_results": {"notes": ["By their coarse meshes of k-points, the list's energies can be several meV off.", "The polarisation is averaged over about 0.1 eV, and is negative since it favours the minority spin.", "The opposed moments on Sc are too small to count in the order's name, and over 0.5 μB they would make it ferrimagnetic.", "This is the lowest state found from nine collinear starts. The list's distances and energies, per Co, are from rougher runs with fewer k-points, on the structure relaxed from parallel spins. With the two compared states relaxed and with the full k-points, the best other state lies 86 meV per Co higher. The list leaves out further states, from +183 up."]}}